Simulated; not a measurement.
{"formula": "CrVWO6", "space_group": "P-31c", "property": "effective masses", "method": {"name": "r²SCAN+U without spin–orbit coupling or phonons, as the bare bands' conductivity masses, averaged over each edge's carriers at 300 K", "program": "The DFT code and BoltzTraP2 26.3.1"}, "notes": ["A carrier's mass is the harmonic mean over directions.", "The distance to the next band is the least at one k-point, among the states within 0.1 eV of the edge.", "A density-of-states mass is that of one band with both spins which would hold as many carriers.", "Spin–orbit coupling on its heavy atoms can change the masses markedly.", "The moments are held in their order, which a real crystal may have lost at 300 K. Another order, even of nearly the same energy, can halve or double a heavy mass.", "These masses can depend strongly on the U, and with the same U two codes differed by a quarter in one of our tests. Real carriers in such a crystal may hop as small polarons, which are left out.", "The remaining notes are on the crystal's structure and ground state.", "In our tests on oxides, the gap in r²SCAN with a U missed measured ones by 0.5 eV on average, and was about as often too wide as too narrow.", "r²SCAN+U can choose the wrong magnetic order, or give one to a crystal that really has none."], "caution": "Some of these results are doubtful; see the notes after them.", "structure": {"cell": {"a": 4.963, "c": 8.836}, "sites": [["Cr", "2c", "1/3", "2/3", 0.25], ["V", "2b", 0, 0, 0], ["W", "2d", "2/3", "1/3", 0.25], ["O", "12i", 0.0104, 0.3435, 0.6306]], "relaxed_in": "r²SCAN+U (U = 1 eV on Cr, 1 eV on V and 3 eV on W)", "starting_structure": "a calculated one from the Alexandria database"}, "values": {"electron_mass_mₑ": 2.8, "electron_masses_by_direction_mₑ": {"in the ab plane": 6.6, "along c": 1.3}, "electron_density_of_states_mass_mₑ": 2.4, "effective_density_of_conduction_states_at_300_K_per_cm3": 9.4e+19, "conduction_bottom_at": "Γ", "distance_to_the_next_conduction_band_of_its_spin_eV": 0.52, "distance_to_the_conduction_bottom_of_the_other_spin_eV": 0.7, "hole_mass_mₑ": 3.0, "hole_masses_by_direction_mₑ": {"in the ab plane": 4.8, "along c": 1.8}, "hole_density_of_states_mass_mₑ": 5.9, "effective_density_of_valence_states_at_300_K_per_cm3": 3.6e+20, "valence_top_at": "M", "distance_to_the_next_valence_band_of_its_spin_eV": 0.0, "distance_to_the_valence_top_of_the_other_spin_eV": 1.72}, "ground_state": {"method": "r²SCAN+U", "program": "dft", "energy_above_hull_meV_per_atom": 66, "magnetic_order": "ferromagnetic"}, "notes_on_the_results": {"notes": ["The gap of these bands, 0.81 eV, is well under HSE06's, 2.05, but HSE06 can overstate the gaps of such compounds, so either may be the nearer."], "on_the_method": {"known_error": "We have no test on magnets or on bands as narrow as its holes', whose masses depend strongly on the functional and the U, and whose real carriers often hop as small polarons."}}, "run_times": {"this_property": ["r²SCAN+U single point with band energies, 5 runs (18 atoms, 320 k-points, spin-polarised): from 20 s (bands at 50 k-points) to 82 s (bands at 320 k-points) on 16 vCPUs (AMD EPYC), summing to 3.7 min.", "BoltzTraP2, band interpolation and Boltzmann transport (18 atoms, 6 bands, 360 irreducible k-points): 7 s on 4 vCPUs (AMD EPYC).", "Together these used 59 vCPU-minutes."]}}